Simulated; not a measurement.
{"formula": "Ga2Al4O9", "space_group": "P-3c1", "property": "relaxed structure and formation energy", "method": {"name": "r²SCAN", "program": "dft", "known_error": "On oxides and halides in our tests, it missed measured formation enthalpies by 0.07 eV per atom and volumes by 1% on average. Its competing phases and elements may have used any of our builds. Put on one zero, their energies agreed within 0.13 meV per atom in nine of ten, but about one magnetic run in fifty ended in another state."}, "notes": ["A learned potential took the relaxation's first steps, and DFT finished it. No distortion of lower symmetry was looked for, except any that an order of spins or orbitals brings, so the crystal may be unstable against one.", "The hull is built from a list of measured and predicted phases of these elements, in the same method. Most of those were relaxed by a learned potential and then loosely by DFT, which in a few left the potential's cell as it was.", "A label such as Al1 counts that element's sites, in the structure's order.", "The formation energy is relative to α-Ga, fcc Al and O₂ molecules.", "Our list of phases has no other structure of this formula, so none was compared.", "The gap in r²SCAN is typically 20 to 30% too narrow, by our tests."], "values": {"formation_energy_eV_per_atom": -2.887, "energy_above_hull_meV_per_atom": 14, "cohesive_energy_eV_per_atom": 5.93, "band_gap_eV": 5.56, "gap_is_direct": false, "least_direct_gap_eV": 5.62, "density_g_per_cm3": 4.88, "volume_Å3_per_atom": 8.87, "magnetic_order": "none", "dimensions_of_bonding": 3, "is_polar": false, "nearest_neighbours_Å": {"Al–O": 1.86, "Ga–O": 1.92}, "neighbours": {"Ga": "6 O (3 at 1.92 and 3 at 2.06 Å) [GaO₆ octahedron, angles 80 to 103°]", "Al1": "6 O (3 at 1.86 and 3 at 1.96 Å) [AlO₆ octahedron, angles 80 to 101°]", "Al2": "6 O (3 at 1.86 and 3 at 1.99 Å) [AlO₆ octahedron, angles 78 to 101°]", "O1": "2 Al at 1.86 Å (123° apart) and 2 Ga at 2.06 Å", "O2": "3 Al (1 at 1.86, 1 at 1.96 and 1 at 1.99 Å) and 1 Ga at 1.92 Å"}, "shortest_distances_of_other_pairs_Å": {"Al–Al": 2.68, "Ga–Ga": 2.77, "Ga–Al": 2.84}, "lowest_mixture_of_other_formulas": [{"formula": "Al2O3", "space_group": "R-3c", "share_of_atoms": 0.667, "formation_energy_eV_per_atom": -3.308, "structure_is_from": "the Materials Project"}, {"formula": "Ga2O3", "space_group": "C2/m", "share_of_atoms": 0.333, "formation_energy_eV_per_atom": -2.087, "structure_is_from": "the Materials Project"}], "energy_above_that_mixture_meV_per_atom": 14}, "structure": {"cell": {"a": 4.835, "c": 13.152}, "sites": [["Ga", "4c", 0, 0, 0.1448], ["Al", "4d", "1/3", "2/3", 0.018], ["Al", "4d", "1/3", "2/3", 0.3142], ["O", "6f", 0.3159, 0, 0.25], ["O", "12g", 0.0275, 0.3713, 0.918]], "relaxed_in": "r²SCAN", "before_relaxation": {"source": "a calculated one from the Alexandria database", "space_group": "P-3c1", "cell": {"a": 4.89, "c": 13.295}, "sites": [["Ga", "4c", 0, 0, 0.1443], ["Al", "4d", "1/3", "2/3", 0.0183], ["Al", "4d", "1/3", "2/3", 0.314], ["O", "6f", 0.3168, 0, 0.25], ["O", "12g", 0.0278, 0.3725, 0.9181]]}}, "notes_on_the_results": {"notes": ["Through its 6 O, Ga shares a face with 1 Ga, edges with 3 Al, and corners with 9 Al. Through its 6 O, Al1 shares a face with 1 Al, edges with 3 Al, and corners with 6 Ga and 3 Al (Al–O–Al 135°). Through its 6 O, Al2 shares a face with 1 Al, edges with 3 Ga, and corners with 3 Ga and 6 Al (Al–O–Al 123 to 135°).", "No moments survive from a start with parallel spins.", "The band gap is indirect, from a point near k = (0.11, 0.11, 0) to Γ. At their nearest, the two edges' k-points lie 0.29 Å⁻¹ apart. The least direct gap lies at Γ. Here k is in the reciprocal axes of the conventional cell."]}, "run_times": {"relaxation_and_ground_state": ["The learned potential PET-MAD, first guess at the structure, which DFT may not use (30 atoms): 10 s on 4 vCPUs (AMD EPYC).", "r²SCAN single point, 2 runs (30 atoms): 12 s (192 k-points) and 17 s (50 k-points, spin-polarised) on 4 vCPUs.", "r²SCAN relaxation (30 atoms, 50 k-points, 5 steps): 13 s on 4 vCPUs (Intel Xeon 6975P-C).", "r²SCAN single point with band energies, 2 runs (30 atoms, 50 k-points): 8 s (bands at 11 k-points) and 24 s (bands at 52 k-points) on 4 vCPUs.", "Together these used 5.6 vCPU-minutes."]}}